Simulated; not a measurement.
{"formula": "CeSbTe", "space_group": "P4/nmm", "property": "Mössbauer parameters", "of": {"nucleus": "121Sb"}, "method": {"name": "r²SCAN+rVV10", "program": "dft", "known_error": "In our tests its isomer shifts missed 16 measured ones by 0.5 mm/s on average, and its quadrupole couplings missed 83 measured ones of various elements, three of them Sb's, by 10% in the median."}, "notes": ["The parameters are for atoms at rest. Velocities are for the γ ray of 37.13 keV. The coupling is eQVzz, for the ground level's tabulated quadrupole moment Q of −543 mb (Stone, IAEA, INDC(NDS)-0833, 2021).", "The hyperfine field rests on the calculated magnetic order, leaves out its orbital and dipolar parts, and isn't given as a value. At Sb in Pd₂MnSb it was 15% too large (Phys. Rev. C 13, OSTI 7362589).", "The isomer shift is against InSb, from the density at the nucleus by a straight line that is fitted to the measured shifts of 16 sites. In our tests that line put InSb itself at +0.47 mm/s, and not at zero. How well it ranks similar crystals hasn't been tested.", "Spin–orbit coupling is left out, which can move the gradients at and beside Ce, Sb and Te. In our tests it moved some heavy elements' by next to nothing, and Bi's in Bi₂Se₃ by over half.", "The gradients are those of the magnetic state, whose order, uneven filling of the orbitals or slight distortion can give a site a gradient or an asymmetry that the structure's symmetry forbids.", "The remaining notes are on the crystal's structure and ground state.", "r²SCAN leaves the 4f electron of trivalent Ce at the Fermi level, which can make an insulator a metal. A partly filled 4f shell has several states in r²SCAN, and a calculation can end in one that is up to 0.1 eV per atom above the lowest.", "r²SCAN+rVV10 can give a metal moments that are too large, or that the real one lacks, and can choose the wrong order."], "caution": "The crystal's structure or ground state is in some doubt; see the notes after the results.", "values": {"sites": {"Sb": {"isomer_shift_mm_per_s": -1.05, "quadrupole_coupling_mm_per_s": 18.79, "Vzz_1e21_V_per_m2": -42.9, "asymmetry": 0.0, "Vzz_axis": "along c", "contact_hyperfine_field_T": null}}}, "structure": {"origin_choice": 2, "cell": {"a": 4.364, "c": 9.408}, "sites": [["Ce", "2c", 0.25, 0.25, 0.2759], ["Sb", "2a", 0.75, 0.25, 0], ["Te", "2c", 0.25, 0.25, 0.6285]], "relaxed_in": "r²SCAN+rVV10", "starting_structure": "a calculated one from the Materials Project"}, "ground_state": {"method": "r²SCAN+rVV10", "program": "dft", "energy_above_hull_meV_per_atom": 0, "magnetic_order": "antiferromagnetic", "kind_of_order_is_decided_in_this_method": false}, "notes_on_the_results": {"notes": ["At Sb the calculation gives a contact hyperfine field of zero.", "By Löwdin's projections, Sb's valence shell holds 1.66 s and 3.38 p electrons, of which the p orbital along the axis of Vzz holds 1.39 electrons, and the two across it 0.99 each on average. These counts move charge from anions to cations, so they compare only between sites with like neighbours, and to about 0.03 electron. In our tests such counts followed large changes of a gradient, but not always those of about 10%. In a few test crystals an s electron was worth about −19 mm/s of shift, and a p electron +1.", "The remaining notes are on the crystal's structure and ground state.", "The magnetic order is undecided, since the states that were compared may fill their orbitals differently."]}, "run_times": {"this_property": ["r²SCAN+rVV10 single point with electric field gradients, 2 runs (12 atoms, spin-polarised): 44 s (240 k-points) and 80 s (512 k-points) on 16 vCPUs (AMD EPYC).", "r²SCAN+rVV10 single point (12 atoms, 240 k-points, spin-polarised): 52 s on 16 vCPUs (AMD EPYC).", "Together these used 47 vCPU-minutes."]}}